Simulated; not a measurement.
{"formula": "CuNiF5", "space_group": "P-1", "property": "relaxed structure and formation energy", "method": {"name": "r²SCAN+U (U = 2.4 eV on Ni)", "program": "dft", "known_error": "On oxides and halides with a U in our tests, it missed measured formation enthalpies by 0.03 eV per atom and volumes by 1% on average. Its competing phases and elements may have used any of our builds. Put on one zero, their energies agreed within 0.13 meV per atom in nine of ten, but about one magnetic run in fifty ended in another state."}, "notes": ["The hull is built from a list of measured and predicted phases of these elements, in the same method. Most of those were relaxed by a learned potential and then loosely by DFT, which in a few left the potential's cell as it was.", "The energies of the metals with a U, and of O₂, F₂ and Cl₂, each have a shift that is fitted to measured formation enthalpies.", "In our tests on fluorides of Cr and Co, the method favoured the metal's higher valence by about 0.2 eV per metal atom, which bears on the energy above the hull.", "A label such as F1 counts that element's sites, in the structure's order.", "The formation energy is relative to fcc Cu, Ni's fitted energy and F₂'s fitted energy.", "Our list of phases has no other structure of this formula, so none was compared.", "Its gap is called direct or indirect in the zone of the magnetic cell, which is twice as large as the crystal's primitive cell and folds its bands.", "In our tests on five chlorides and bromides, the gap in r²SCAN with a U was up to 1.5 eV too narrow. We have tested no fluoride, whose gap may be several eV too narrow.", "r²SCAN+U can choose the wrong magnetic order, or give one to a crystal that really has none."], "caution": "Some of these results are doubtful; see the notes after them.", "values": {"formation_energy_eV_per_atom": -1.847, "energy_above_hull_meV_per_atom": 102, "band_gap_eV": 0.11, "gap_is_direct": true, "least_direct_gap_eV": 0.11, "density_g_per_cm3": 4.21, "volume_Å3_per_atom": 12.25, "magnetic_order": "antiferromagnetic", "kind_of_order_is_decided_in_this_method": false, "net_moment_μB_per_formula_unit": 0.0, "dimensions_of_bonding": 3, "is_polar": false, "nearest_neighbours_Å": {"Cu–F": 1.76, "Ni–F": 1.89}, "neighbours": {"Cu": "4 F (2 at 1.76 and 2 at 1.79 Å) [CuF₄ square]", "Ni": "6 F (2 at 1.89, 2 at 1.98 and 2 at 2.01 Å) [NiF₆ octahedron]", "F1": "2 Ni at 1.89 Å (180° apart)", "F2": "1 Cu at 1.76 Å and 1 Ni at 1.98 Å (Cu–F–Ni 146°)", "F3": "1 Cu at 1.79 Å and 1 Ni at 2.01 Å (Cu–F–Ni 128°)"}, "shortest_distances_of_other_pairs_Å": {"Cu–Ni": 3.42, "Cu–Cu": 3.79, "Ni–Ni": 3.79}, "lowest_mixture_of_other_formulas": [{"formula": "CuF3", "space_group": "R-3c", "share_of_atoms": 0.571, "formation_energy_eV_per_atom": -1.678, "structure_is_from": "our own calculations"}, {"formula": "NiF2", "space_group": "P4_2/mnm", "share_of_atoms": 0.429, "formation_energy_eV_per_atom": -2.309, "structure_is_from": "the Materials Project"}], "energy_above_that_mixture_meV_per_atom": 102}, "structure": {"cell": {"a": 3.788, "b": 4.769, "c": 5.129, "alpha": 92.65, "beta": 102.57, "gamma": 107.26}, "sites": [["Cu", "1a", 0, 0, 0], ["Ni", "1g", 0, 0.5, 0.5], ["F", "1h", 0.5, 0.5, 0.5], ["F", "2i", 0.0967, 0.8545, 0.308], ["F", "2i", 0.2081, 0.7606, 0.853]], "relaxed_in": "r²SCAN+U (U = 2.4 eV on Ni)", "before_relaxation": {"source": "a calculated one, made by putting other elements into a structure from the Materials Project or the Crystallography Open Database and relaxing it with the learned potential PET-OMat", "space_group": "P-1", "cell": {"a": 3.828, "b": 4.866, "c": 5.25, "alpha": 92.94, "beta": 101.53, "gamma": 105.24}, "sites": [["Cu", "1a", 0, 0, 0], ["Ni", "1g", 0, 0.5, 0.5], ["F", "1h", 0.5, 0.5, 0.5], ["F", "2i", 0.0868, 0.848, 0.3012], ["F", "2i", 0.2062, 0.7588, 0.8486]]}}, "notes_on_the_results": {"notes": ["A learned potential took the relaxation's first steps, and DFT finished it. Its relaxation looked for no distortion of lower symmetry, except any that an order of spins or orbitals brings. A separate calculation of its harmonic phonons, in the same method, gave an imaginary mode. That may mean that the crystal would distort at 0 K, but in a metal or a magnet it can also be only an error of that calculation. These values are for the structure as given.", "Through its 4 F, Cu shares corners with 4 Ni. Through its 6 F, Ni shares corners with 4 Cu and 2 Ni (Ni–F–Ni 180°).", "The magnetic order is undecided, since the lowest states are too close to rank with confidence.", "Occupations of the d shells' natural orbitals, out of 1 for each spin, with U = 2.4 eV on Ni: Ni, majority 1.00 × 3, 0.97, 0.93 and minority 1.00, 0.99, 0.98, 0.12, 0.10.", "The electrons with a U may settle in several states, and this is the lowest that a search found in this cell."]}, "run_times": {"relaxation_and_ground_state": ["r²SCAN+U single point, 5 runs: from 9 s (14 atoms, 36 k-points, spin-polarised, light settings) to 12 s (7 atoms, 96 k-points, spin-polarised) on 4 vCPUs (AMD EPYC), summing to 52 s.", "r²SCAN+U single point, 21 runs (spin-polarised): from 7 s (7 atoms, 378 k-points, light settings) to 64 s (14 atoms, 672 k-points) on 16 vCPUs (AMD EPYC), summing to 7.7 min.", "r²SCAN+U search for the lowest filling of the orbitals, 2 runs (spin-polarised, light settings): 13 s (7 atoms, 36 k-points) and 14 s (14 atoms, 16 k-points) on 4 vCPUs (AMD EPYC).", "r²SCAN+U relaxation, 5 runs (spin-polarised): from 20 s (14 atoms, 112 k-points, 6 steps) to 32 s (7 atoms, 490 k-points, 7 steps) on 16 vCPUs (AMD EPYC), summing to 2.1 min.", "r²SCAN+U single point with band energies, 2 runs (14 atoms, 672 k-points, spin-polarised): 33 s (bands at 24 k-points) and 55 s (bands at 370 k-points) on 16 vCPUs (AMD EPYC).", "Together these used 3.1 vCPU-hours."]}}